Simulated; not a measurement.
{"formula": "K2Ti6O13", "space_group": "C2/m", "property": "spin–orbit splittings at the band edges", "method": {"name": "r²SCAN with spin–orbit coupling", "program": "dft", "known_error": "In our tests on 11 semiconductors with no atom heavier than tellurium, r²SCAN's split-off energies were typically 5% under the measured ones (in Carrier and Wei, arXiv:cond-mat/0403409), while its gaps are usually too narrow, and its spin splittings have had only one test against measurement (Sakano et al., arXiv:1205.3005)."}, "notes": ["The bands, and so the gap, were made self-consistent with spin–orbit coupling, with no atom moved.", "The crystal has an inversion, which with time reversal keeps every level twofold, so no band's spins are split.", "Coordinates of k are in the reciprocal axes of the conventional cell.", "The remaining notes are on the crystal's structure and ground state.", "In a wide-gap oxide of Ti, V, Nb, Ta, Mo or W, the gap in r²SCAN is typically 0 to 15% below the measured edge of absorption, by our tests."], "values": {"r²SCAN_gap_without_the_coupling_eV": 3.29, "r²SCAN_gap_with_the_coupling_eV": 3.29, "valence_top_at": "zone-boundary point k = (0.5, 0.5, −0.5)", "conduction_bottom_at": "Γ", "valence_spin_splitting_meV": 0, "valence_spin_splitting_coefficient_α_eV_Å": 0, "conduction_spin_splitting_meV": 0, "conduction_spin_splitting_coefficient_α_eV_Å": 0}, "measured": ["Measured: band gap 3.5 eV (powder)."], "structure": {"cell": {"a": 15.625, "b": 3.787, "c": 9.138, "beta": 99.81}, "sites": [["K", "4i", 0.4545, 0, 0.2448], ["Ti", "4i", 0.1146, 0, 0.0965], ["Ti", "4i", 0.1709, 0, 0.4376], ["Ti", "4i", 0.2319, 0, 0.7761], ["O", "2a", 0, 0, 0], ["O", "4i", 0.0779, 0, 0.2908], ["O", "4i", 0.1346, 0, 0.6159], ["O", "4i", 0.1669, 0, 0.9157], ["O", "4i", 0.2392, 0, 0.2406], ["O", "4i", 0.2965, 0, 0.5716], ["O", "4i", 0.3581, 0, 0.887]], "relaxed_in": "r²SCAN", "starting_structure": "a measured one from the Crystallography Open Database"}, "ground_state": {"method": "r²SCAN", "program": "dft", "energy_above_hull_meV_per_atom": 0, "magnetic_order": "none"}, "notes_on_the_results": {"notes": ["Without the coupling, neither edge is a threefold level that lies clear of the other bands, so no split-off energy is given."]}, "run_times": {"this_property": ["r²SCAN+SOC single point with band energies (21 atoms, 36 k-points, with a search for the band edges over many further k-points): 18 s on 16 vCPUs (AMD EPYC)."]}}